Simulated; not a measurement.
{"formula": "EuAg2SiS4", "space_group": "I222", "property": "Mössbauer parameters", "of": {"nucleus": "151Eu"}, "method": {"name": "r²SCAN", "program": "dft", "known_error": "In our tests its isomer shifts missed 26 measured ones by 1.3 mm/s on average, of a range of 14."}, "notes": ["The parameters are for atoms at rest. Velocities are for the γ ray of 21.54 keV. The coupling is eQVzz, for the ground level's tabulated quadrupole moment Q of +903 mb (Stone, IAEA, INDC(NDS)-0833, 2021).", "The isomer shift is against EuF₃, from the density at the nucleus by a straight line that is fitted to the measured shifts of 26 sites. It spreads the shifts of Eu(II) about half as widely again as they are measured. For Eu(III) it has held only in oxides and a fluoride. Beside Cl and Br, r²SCAN left that ion partly divalent, and its shift 4 mm/s too low. We haven't compared this nucleus's calculated couplings with measured ones.", "Spin–orbit coupling is left out, which can move the gradients at and beside Eu. In our tests it moved some heavy elements' by next to nothing, and Bi's in Bi₂Se₃ by over half.", "The gradients are those of the magnetic state, whose order, uneven filling of the orbitals or slight distortion can give a site a gradient or an asymmetry that the structure's symmetry forbids.", "The line was fitted to shifts from −13.6 to +0.8 mm/s, so one outside that range may be further off.", "The remaining notes are on the crystal's structure and ground state.", "r²SCAN can make the volume of a compound of divalent Eu 5% too small.", "r²SCAN puts europium's filled 4f states too high, so the real gap may be much wider than r²SCAN's.", "r²SCAN can choose the wrong magnetic order, or give one to a crystal that really has none."], "caution": "The crystal's structure or ground state is in some doubt; see the notes after the results.", "values": {"sites": {"Eu": {"isomer_shift_mm_per_s": -14.3, "quadrupole_coupling_mm_per_s": -10.91, "Vzz_1e21_V_per_m2": -8.68, "asymmetry": 0.07, "Vzz_axis": "along c"}}}, "structure": {"cell": {"a": 6.78, "b": 6.811, "c": 7.491}, "sites": [["Ag", "4i", 0, 0, 0.2958], ["Eu", "2b", 0.5, 0, 0], ["Si", "2d", 0, 0.5, 0], ["S", "8k", 0.1823, 0.3159, 0.1604]], "relaxed_in": "r²SCAN", "starting_structure": "a calculated one from the Open Quantum Materials Database"}, "ground_state": {"method": "r²SCAN", "program": "dft", "energy_above_hull_meV_per_atom": 0, "magnetic_order": "ferromagnetic", "kind_of_order_is_decided_in_this_method": false}, "notes_on_the_results": {"notes": ["No hyperfine field is given, since in our tests at Eu and Gd its contact part was 3 to 8 times the whole measured field.", "The remaining notes are on the crystal's structure and ground state.", "The magnetic order is undecided, since the lowest states are too close to rank with confidence."]}, "run_times": {"this_property": ["r²SCAN single point with electric field gradients (8 atoms, 256 k-points, spin-polarised): 55 s on 4 vCPUs (AMD EPYC)."]}}